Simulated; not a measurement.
{"property": "formation energy and charge levels of a defect in a 2D semiconductor or insulator", "host": "monolayer SnSe₂ (1T)", "formula": "SnSe2", "defect": "an adatom of Ti", "symbol": "Ti_ad", "series": ["Adatoms on monolayer SnSe₂, with what is put in changing", "Monolayers with Ti as an adatom, with the host changing"], "method": "Plane-wave PAW DFT in our DFT code, on a free-standing monolayer that repeats only in its plane, with no symmetry and no vibrations. r²SCAN+rVV10 made 106 rough relaxations in a cell of 36 sites at one k-point, from different sites, remade bonds, random moves and net spins, and from the lowest neutral shapes among 120 relaxations in the learned potential PET-MAD and in another. r²SCAN+rVV10 relaxed the lowest few at each charge in the main cell of 108 sites at Γ, and HSE06, which has no dispersion here, relaxed the lowest few of those, and each charge's shape at the next. r²SCAN+rVV10 also tried HSE06's lowest. rev-vdW-DF2 relaxed only r²SCAN+rVV10's lowest, or failing that HSE06's. Each of these three functionals has its own lattice, which is held. Forces were brought under 0.025 eV/Å. The charges from −2 to +2 were tried. The screened hybrid is a single point on HSE06's structure. It is r²SCAN with a share of exact exchange that follows the sheet's calculated screening, from 10% at short range to 100% at long range. Spin–orbit coupling is only in the values that name it, which are single points with any moment along the normal. Each listed charge's lowest state in the main cell was tested by our DFT code's search for lower electronic states. A charged cell is corrected to a lone defect by our own form of the dielectric-slab correction (after Komsa and others, Phys. Rev. X 4, 031044), with r²SCAN+rVV10's static polarisabilities and the far atoms' potentials. The large cell has 192 sites.", "lab_check_and_known_error": "This kind missed its lab check for levels, sites and ionisation energies, and passed it for the type of doping. The levels were measured by tunnelling in Mo and W dichalcogenides on substrates, while these sheets are free, and are themselves uncertain by 0.1 to 0.35 eV. With spin–orbit shifts added, HSE06's one-electron levels missed 21 measured depths by 0.30 eV on average (14% of the gap, against a mark of 10%), mostly by being shallower, and ordered 87% of clearly different pairs rightly. Its charge transition levels missed 12 by 0.29 eV (15%), the screened hybrid's by 0.27 (14%), and both ordered only 55% rightly. HSE06 had the measured type of doping in 24 of 26 cases, and the site, shape or spin in 10 of 14, some of them measured on thicker crystals, and two hosts' ionisation energies missed by 3% on average. Before doubtful measurements were set aside those were 25 of 29, 10 of 15 and, for three hosts, 6%. No formation energy was checked against a measurement. In r²SCAN+rVV10, and mostly in Mo and W dichalcogenides, a cell about twice as large moved formation energies and levels by 0.02 eV on average (under 1% of the mean energy or gap), though a shallow carrier's can move by 0.2. In that functional VASP repeated 49 formation energies to 0.02 eV on average (0.7% of their mean size), and 99 levels to under 0.01 eV (0.3% of the gap). In 59 cases from across this kind, a search with three times the starts found an HSE06 state that was over 0.1 eV lower (4% of a typical gap) at 10 of 195 charges, by up to 0.85 eV, though at none in a Mo or W dichalcogenide.", "definitions": "A defect counts as named while its guests stay near their sites and no other atom leaves its own by most of a bond. Other defects of the same atoms, such as swaps, weren't searched in full. Charge transition levels are thermodynamic, between the lowest shapes and spins found at each charge, and include the weakly screened energy of charging a sheet in vacuum. Of the band gaps, only the screened hybrid's and G₀W₀'s have that energy too, so a level just beyond another method's edge (a negative depth) can be inside a free sheet's gap. The screened hybrid's depths can be a few tenths of an eV too large, as its gap is mostly wider than G₀W₀'s and lacks spin–orbit coupling. A substrate or a dielectric would narrow the gap, and make donors and acceptors shallower. A carrier spreads over the cell if its mean weight on the outer half of the atoms is over 60% of that on all. A charge that is only such a carrier isn't counted, and a method that doesn't hold a charge has no value for its levels. A defect that is positive at mid-gap acts as a donor, and one that is negative as an acceptor, while a neutral one may still be a deep trap. There two charges are given where a level lies within 0.1 eV, and a neutral defect's spread carrier counts as given up. The screening length is 2π times the in-plane polarisability. One-electron levels are Kohn–Sham eigenvalues above that method's valence band, aligned by the far atoms with no charge correction. They're among the ten bands on either side of the last filled one, less those that spread over the cell. Without spin or spin–orbit coupling each holds two electrons. HSE06's solid reservoirs have r²SCAN+rVV10's cells, which are scaled to its own minimum unless they hold layers, chains or molecules. In a limit that is rich in one of the host's elements, the monolayer sets the other's, and no further compound is considered. A method in which the monolayer is unstable against its elements has no such limits. Heights count from the bent sheet, and nearest atoms are in Å from the defect's middle, with z along the normal. Moments are Hirshfeld's. A small v is a vacancy.", "notes": ["In HSE06 and r²SCAN+rVV10 neutral Ti_ad is metastable, since the same atoms are lower as another defect, which is described at the end. No barrier between them was calculated, and no other neutral value is of that form.", "Ti_ad(0) has another spin within 0.05 eV in HSE06, so its spin is undecided.", "At the charge -1, HSE06 didn't hold a further electron at the defect.", "At the charge -2, HSE06 didn't hold a further electron at the defect."], "host_values": {"lattice_constants_Å": {"HSE06": [3.823], "r²SCAN+rVV10": [3.815], "rev-vdW-DF2": [3.848]}, "bonds_in_HSE06_Å": {"Sn–Se": [2.7]}, "band_gap_eV": {"HSE06": 1.52, "screened hybrid": 2.36, "r²SCAN+rVV10": 1.1, "rev-vdW-DF2": 0.71, "r²SCAN+rVV10 with spin–orbit coupling": 1.08, "G₀W₀ from r²SCAN, on HSE06's structure": 2.19}, "valence_band_from_the_vacuum_eV": {"HSE06": -6.58, "screened hybrid": -7.05, "r²SCAN+rVV10": -6.34, "rev-vdW-DF2": -6.17, "r²SCAN+rVV10 with spin–orbit coupling": -6.29}, "static_screening_length_in_r²SCAN+rVV10_Å": 57.8, "carriers_trapped_by_the_perfect_sheet": {"about": "In the same cells and methods, the sheet with no defect was searched for a pair of holes or of electrons that traps itself, from joined atoms and broken bonds, and in HSE06 for a single carrier, from a few distortions. A positive depth means that they are lower trapped than in the band, and a negative one that the state is metastable. No barrier to trapping was calculated, and none of this was checked against a measurement.", "states": [{"carriers": "two holes", "structure_in_HSE06": "Of the host's atoms, these have drawn together: Se–Se from 3.82 to 2.39 Å. Of the host's atoms, these have drawn apart: Se–Sn from 2.70 to 3.85 Å (×2). The sheet bends by 0.2 Å across the cell.", "transition": "(+2/0)", "above_the_valence_band_eV": {"HSE06": -0.08, "screened hybrid": 0.24, "r²SCAN+rVV10": -0.44}}]}, "formation_energy_eV_per_formula_unit": {"HSE06": -1.22, "r²SCAN+rVV10": -1.11, "rev-vdW-DF2": -0.81}}, "formation_energy_when_neutral_eV": {"caution": "Some of these results are doubtful; see the notes after them.", "from hcp Ti": {"HSE06": -0.71, "r²SCAN+rVV10": -0.8, "rev-vdW-DF2": -1.26, "r²SCAN+rVV10 in the large cell": -0.68}, "notes_on_the_results": {"caution": ["A carrier spreads over the cell, so this value depends on the cell's size. In r²SCAN+rVV10 it moves by +0.41 eV from Γ to the zone's boundary. At the charge 0 the adatom has sunk in and pushed the atom under it towards the other face, nearly as a split interstitial, so this isn't a plain adatom's value. At the charge 0 the same atoms were 0.5 eV lower as another defect, in HSE06, which isn't counted."]}}, "energy_released_as_the_free_neutral_atom_joins_the_sheet_eV": {"HSE06": 4.8, "r²SCAN+rVV10": 5.68, "rev-vdW-DF2": 6.66, "r²SCAN+rVV10 in the large cell": 5.55}, "charge_with_the_Fermi_level_at_mid_gap": {"HSE06": "+1", "screened hybrid": "+1", "r²SCAN+rVV10": "+1", "rev-vdW-DF2": "+1"}, "charges_stable_within_the_gap": {"HSE06": [2, 1, 0], "screened hybrid": [2, 1, 0]}, "charge_transition_levels": [{"transition": "(+2/+1)", "caution": "Some of these results are doubtful; see the notes after them.", "from_the_vacuum_eV": {"HSE06": -6.01, "screened hybrid": -6.05, "r²SCAN+rVV10": -6.15, "rev-vdW-DF2": -6.35, "r²SCAN+rVV10 with spin–orbit coupling": -6.14, "r²SCAN+rVV10 in the large cell": -6.12}, "above_the_valence_band_eV": {"HSE06": 0.57, "screened hybrid": 1.0, "r²SCAN+rVV10": 0.18, "rev-vdW-DF2": -0.17, "r²SCAN+rVV10 with spin–orbit coupling": 0.15, "r²SCAN+rVV10 in the large cell": 0.22}, "below_the_conduction_band_eV": {"HSE06": 0.96, "screened hybrid": 1.37, "r²SCAN+rVV10": 0.92, "rev-vdW-DF2": 0.88, "r²SCAN+rVV10 with spin–orbit coupling": 0.92, "r²SCAN+rVV10 in the large cell": 0.89}, "notes_on_the_results": {"caution": ["The defect overlaps its images, so this value depends on the cell's size. In r²SCAN+rVV10 it moves by +0.14 eV from Γ to the zone's boundary. At the charges +2 and +1 the adatom has sunk in and pushed the atom under it towards the other face, nearly as a split interstitial, so this isn't a plain adatom's value. In r²SCAN+rVV10, rev-vdW-DF2 and r²SCAN+rVV10 with spin–orbit coupling a carrier spreads over the cell, unlike in HSE06."]}}, {"transition": "(+1/0)", "caution": "Some of these results are doubtful; see the notes after them.", "from_the_vacuum_eV": {"HSE06": -5.53, "screened hybrid": -5.54, "r²SCAN+rVV10": -5.66, "rev-vdW-DF2": -5.86, "r²SCAN+rVV10 with spin–orbit coupling": -5.64, "r²SCAN+rVV10 in the large cell": -5.62}, "above_the_valence_band_eV": {"HSE06": 1.05, "screened hybrid": 1.5, "r²SCAN+rVV10": 0.68, "rev-vdW-DF2": 0.31, "r²SCAN+rVV10 with spin–orbit coupling": 0.65, "r²SCAN+rVV10 in the large cell": 0.72}, "below_the_conduction_band_eV": {"HSE06": 0.47, "screened hybrid": 0.86, "r²SCAN+rVV10": 0.42, "rev-vdW-DF2": 0.4, "r²SCAN+rVV10 with spin–orbit coupling": 0.42, "r²SCAN+rVV10 in the large cell": 0.39}, "notes_on_the_results": {"caution": ["A carrier spreads over the cell, so this is a shallow, band-like level whose depth is mostly set by the cell's size, above all in the screened hybrid. In r²SCAN+rVV10 it moves by +0.21 eV from Γ to the zone's boundary. At the charges +1 and 0 the adatom has sunk in and pushed the atom under it towards the other face, nearly as a split interstitial, so this isn't a plain adatom's value. At the charge 0 the same atoms were 0.5 eV lower as another defect, in HSE06, which isn't counted."]}}], "agreement_of_the_methods": "HSE06, r²SCAN+rVV10 and rev-vdW-DF2 agree on the sign of the formation energy from the elements, and span 0.55 eV, or 44% of the largest. HSE06, screened hybrid, r²SCAN+rVV10 and rev-vdW-DF2 agree on its charge at mid-gap. From the vacuum, the 4 functionals' (+2/+1) levels span 0.34 eV, or 22% of HSE06's gap. From the vacuum, the 4 functionals' (+1/0) levels span 0.33 eV, or 22% of HSE06's gap.", "states": [{"charge": 2, "method": "HSE06", "net_spin_μB": 0, "structure": "One Ti lies 0.54 Å beyond the sheet's outer plane of atoms, in line with a site of Sn along the normal, with 3 Se at 2.38 Å and 1 Sn at 2.66 Å. Of the host's atoms, these have drawn apart: Se–Sn from 2.70 to 3.34 Å (×3).", "Bader_charges_e": ["Ti +1.55"], "one_electron_levels_in_the_gap_eV": {"HSE06": [], "r²SCAN+rVV10 with spin–orbit coupling": []}, "charge_correction_eV": 2.3, "nearest_atoms": ["Ti 0.00 0.00 2.06", "Se 2.04 -1.18 1.76", "Se -2.04 -1.18 1.76", "Se 0.00 2.36 1.76", "Sn 0.00 0.00 -0.60"]}, {"charge": 1, "method": "HSE06", "net_spin_μB": 1, "structure": "One Ti lies 0.50 Å beyond the sheet's outer plane of atoms, in line with a site of Sn along the normal, with 3 Se at 2.37 Å and 1 Sn at 2.66 Å. Of the host's atoms, these have drawn apart: Se–Sn from 2.70 to 3.37 Å (×2) and Se–Sn from 2.70 to 3.38 Å.", "largest_moments_μB": ["Ti 0.07"], "Bader_charges_e": ["Ti +1.54"], "one_electron_levels_in_the_gap_eV": {"HSE06": ["1.24: up, filled, 65% on Se, 31% on Sn"], "r²SCAN+rVV10 with spin–orbit coupling": []}, "charge_correction_eV": 0.62, "nearest_atoms": ["Ti 0.00 0.00 2.01", "Se 0.05 2.36 1.76", "Se 2.06 -1.15 1.77", "Se -2.04 -1.20 1.76", "Sn 0.01 0.00 -0.65"]}, {"charge": 0, "method": "HSE06", "net_spin_μB": 0, "structure": "One Ti lies 0.47 Å beyond the sheet's outer plane of atoms, in line with a site of Sn along the normal, with 3 Se at 2.37 Å and 1 Sn at 2.66 Å. Of the host's atoms, these have drawn apart: Se–Sn from 2.70 to 3.39 Å, Se–Sn from 2.70 to 3.40 Å and Se–Sn from 2.70 to 3.41 Å.", "Bader_charges_e": ["Ti +1.53"], "electrons_spread_over_the_cell": 2, "one_electron_levels_in_the_gap_eV": {"HSE06": [], "r²SCAN+rVV10 with spin–orbit coupling": []}, "nearest_atoms": ["Ti 0.00 0.00 1.97", "Se 2.00 -1.24 1.77", "Se -2.00 -1.25 1.75", "Se 0.01 2.37 1.75", "Sn 0.01 -0.01 -0.69"], "next_states_found": [{"higher_by_eV": {"HSE06": 0.05}, "net_spin_μB": 2, "structure": "One Ti lies 0.47 Å beyond the sheet's outer plane of atoms, in line with a site of Sn along the normal, with 3 Se at 2.37 Å and 1 Sn at 2.66 Å. Of the host's atoms, these have drawn apart: Se–Sn from 2.70 to 3.40 Å and Se–Sn from 2.70 to 3.41 Å (×2)."}]}], "lowest_neutral_shapes_of_the_search": [{"method": "r²SCAN+rVV10, roughly, in the small cell", "above_the_lowest_eV": 0.0, "net_spin_μB": 2, "structure": "One Ti lies 0.56 Å beyond the sheet's outer plane of atoms, in line with a site of Sn along the normal, with 3 Se at 2.44 (×2) and 2.48 Å and 1 Sn at 2.66 Å. Of the host's atoms, these have drawn apart: Se–Sn from 2.71 to 3.35 Å and Se–Sn from 2.71 to 3.37 Å (×2)."}, {"method": "r²SCAN+rVV10, roughly, in the small cell", "above_the_lowest_eV": 0.0, "net_spin_μB": 0, "structure": "One Ti lies 0.47 Å beyond the sheet's outer plane of atoms, in line with a site of Sn along the normal, with 3 Se at 2.36, 2.38 and 2.40 Å and 1 Sn at 2.68 Å. Of the host's atoms, these have drawn apart: Se–Sn from 2.71 to 3.38 Å and Se–Sn from 2.71 to 3.47 Å (×2)."}, {"method": "r²SCAN+rVV10, roughly, in the small cell", "above_the_lowest_eV": 0.41, "net_spin_μB": 0, "structure": "One Se lies 1.29 Å from the sheet's middle plane, in a hollow, with 1 Ti at 2.62 Å and 2 Sn at 2.65 Å. One Ti lies 0.24 Å beyond the sheet's outer plane of atoms, in a hollow, with 4 Se at 2.37, 2.39, 2.54 and 2.62 Å and 1 Sn at 2.71 Å. A site of Se is empty, and around it Sn–Sn is 3.76 (×2) and 3.80 Å, against 3.82 Å in the perfect sheet. Of the host's atoms, these have drawn apart: Se–Sn from 2.71 to 3.43 Å, Se–Sn from 2.71 to 3.95 Å, Se–Sn from 2.71 to 3.96 Å, Se–Sn from 2.71 to 4.04 Å and Se–Sn from 2.71 to 4.05 Å. The sheet bends by 0.2 Å across the cell."}, {"method": "r²SCAN+rVV10, roughly, in the small cell", "above_the_lowest_eV": 1.41, "net_spin_μB": 4, "structure": "One Ti lies 1.37 Å beyond the sheet's outer plane of atoms, in line with a site of Se on the sheet's far side along the normal, with 3 Se at 2.45 Å."}], "the_same_neutral_atoms_as_another_defect": {"lower_by_eV": {"HSE06": 0.47, "r²SCAN+rVV10": 0.23}, "method": "HSE06", "net_spin_μB": 0, "structure": "One Ti lies 0.84 Å from the sheet's middle plane, in line with a site of Se on the sheet's far side along the normal, with 4 Se at 2.45 (×2) and 2.54 (×2) Å and 3 Sn at 2.70 (×2) and 2.96 Å. Of the host's atoms, these have drawn apart: Se–Sn from 2.70 to 3.20 Å (×2) and Se–Sn from 2.70 to 3.31 Å (×2)."}, "run_times": ["r²SCAN+rVV10 single point in our DFT code (36 atoms): 18 s on 4 vCPUs (AMD EPYC).", "r²SCAN+rVV10 rough relaxations of the search, up to eight in turn, in our DFT code, 18 runs (37 atoms): 137 to 3,795 s each on 4 vCPUs (AMD EPYC, Intel Xeon).", "relaxations with a learned potential, and not DFT (37 atoms): 12 s on one shared H100.", "relaxations with the learned potential PET-MAD, and not DFT (37 atoms): 121 s on 16 vCPUs (AMD EPYC).", "r²SCAN+rVV10 single point in our DFT code, 5 runs (108 to 109 atoms): 45 to 193 s each on 16 vCPUs (AMD EPYC, Intel Xeon).", "r²SCAN+rVV10 relaxation in our DFT code, 10 runs (109 atoms): 93 to 460 s each on 16 vCPUs (AMD EPYC, Intel Xeon).", "HSE06 single point in our DFT code (108 atoms): 14 s on one H200.", "HSE06 relaxation in our DFT code, 6 runs (109 atoms): 13 to 25 s each on one H200.", "HSE06 relaxation in our DFT code (109 atoms): 375 s on 16 vCPUs (Intel Xeon).", "r²SCAN+rVV10 search for a lower electronic state in our DFT code, 4 runs (109 atoms): 341 to 691 s each on 16 vCPUs (AMD EPYC, Intel Xeon).", "HSE06 search for a lower electronic state in our DFT code, 4 runs (109 atoms): 36 to 47 s each on one H200.", "HSE06 relaxation in our DFT code (109 atoms): 37 s on one H100.", "screened hybrid single point in our DFT code (108 atoms): 36 s on one H200.", "screened hybrid single point with a search for a lower electronic state in our DFT code, 3 runs (109 atoms): 47 to 133 s each on one H200.", "rev-vdW-DF2 single point in our DFT code (108 atoms): 47 s on 16 vCPUs (AMD EPYC).", "rev-vdW-DF2 relaxation with a search for a lower electronic state in our DFT code, 3 runs (109 atoms): 75 to 154 s each on 16 vCPUs (AMD EPYC).", "r²SCAN+rVV10 spin–orbit single point in our DFT code (108 atoms): 14 s on one H200.", "r²SCAN+rVV10 spin–orbit single point with a search for a lower electronic state in our DFT code, 3 runs (109 atoms): 21 to 36 s each on one H200.", "r²SCAN+rVV10 single point in our DFT code (192 atoms): 13 s on one H200.", "r²SCAN+rVV10 relaxation in our DFT code, 3 runs (193 atoms): 18 to 27 s each on one H200."]}